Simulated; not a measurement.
{"formula": "C12H22CaO14", "space_group": "C2", "property": "Raman spectrum", "method": {"name": "harmonic modes at Γ, from force constants by displacements in r²SCAN+rVV10, and Born charges and Raman tensors by perturbation theory in r²SCAN, with Placzek's formula for a powder's areas at 532 nm and 300 K, off resonance", "program": "The DFT code, with our own scripts for the modes, their symmetries and their areas", "known_error": "In our tests on 40 insulators, half of 110 measured Raman lines were met within 1.4%, and nine in ten within 7%; the line of largest area was the one that is measured strongest in 8 of 10 crystals (whose spectra we took from memory), and no efficiency was set against a measured one."}, "notes": ["Strongest means of largest area. Widths aren't calculated, and a narrow line may stand taller.", "Only a few kinds of bond are examined in naming a mode's motion, so it may also stretch others.", "Stability away from Γ wasn't calculated.", "The remaining notes are on the crystal's structure and ground state.", "The gap in r²SCAN+rVV10 is typically 20 to 30% too narrow, by our tests."], "values": {"lines_allowed_by_symmetry": 144, "strongest_line_cm-1": 3060, "strongest_line_percent_of_area": 11, "strongest_line_efficiency_1e-9_per_cm_per_sr": 52, "total_efficiency_1e-9_per_cm_per_sr": 460, "lines": [{"frequency_cm-1": 68, "symmetry": "A", "area_percent_of_strongest": 5, "kinetic_energy_and_motion": "O 63%, C 32%; shifts C₆H₁₁O₇ groups"}, {"frequency_cm-1": 81, "symmetry": "B", "area_percent_of_strongest": "<1", "kinetic_energy_and_motion": "O 46%, C 44%; shifts C₆H₁₁O₇ groups"}, {"frequency_cm-1": 95, "symmetry": "A", "area_percent_of_strongest": 1, "kinetic_energy_and_motion": "O 50%, C 33%"}, {"frequency_cm-1": 99, "symmetry": "B", "area_percent_of_strongest": 1, "kinetic_energy_and_motion": "O 62%, C 27%"}, {"frequency_cm-1": 111, "symmetry": "A", "area_percent_of_strongest": 1, "kinetic_energy_and_motion": "O 73%, C 17%"}, {"frequency_cm-1": 112, "symmetry": "B", "area_percent_of_strongest": "<1", "kinetic_energy_and_motion": "O 74%, C 19%"}, {"frequency_cm-1": 133, "symmetry": "A", "area_percent_of_strongest": 2, "kinetic_energy_and_motion": "O 70%, C 21%; turns C₆H₁₁O₇ groups"}, {"frequency_cm-1": 137, "symmetry": "B", "area_percent_of_strongest": "<1", "kinetic_energy_and_motion": "O 63%, C 22%"}, {"frequency_cm-1": 142, "symmetry": "A", "area_percent_of_strongest": 2, "kinetic_energy_and_motion": "O 70%, C 19%; bends C₆H₁₁O₇ groups"}, {"frequency_cm-1": 143, "symmetry": "B", "area_percent_of_strongest": 1, "kinetic_energy_and_motion": "O 80%; bends C₆H₁₁O₇ groups"}, {"frequency_cm-1": 152, "symmetry": "A", "area_percent_of_strongest": 10, "kinetic_energy_and_motion": "O 73%; bends C₆H₁₁O₇ groups"}, {"frequency_cm-1": 167, "symmetry": "A", "area_percent_of_strongest": 5, "kinetic_energy_and_motion": "O 72%, C 16%; bends C₆H₁₁O₇ groups"}, {"frequency_cm-1": 170, "symmetry": "B", "area_percent_of_strongest": 1, "kinetic_energy_and_motion": "O 81%; bends C₆H₁₁O₇ groups"}, {"frequency_cm-1": 173, "symmetry": "A", "area_percent_of_strongest": 11, "kinetic_energy_and_motion": "O 63%, C 31%"}, {"frequency_cm-1": 187, "symmetry": "B", "area_percent_of_strongest": "<1", "kinetic_energy_and_motion": "O 80%; bends C₆H₁₁O₇ groups"}, {"frequency_cm-1": 195, "symmetry": "A", "area_percent_of_strongest": 3, "kinetic_energy_and_motion": "O 77%; bends C₆H₁₁O₇ groups"}, {"frequency_cm-1": 196, "symmetry": "B", "area_percent_of_strongest": 5, "kinetic_energy_and_motion": "O 79%; bends C₆H₁₁O₇ groups"}, {"frequency_cm-1": 209, "symmetry": "A", "area_percent_of_strongest": 12, "kinetic_energy_and_motion": "O 75%, C 17%; bends C₆H₁₁O₇ groups"}, {"frequency_cm-1": 212, "symmetry": "B", "area_percent_of_strongest": 2, "kinetic_energy_and_motion": "O 68%"}, {"frequency_cm-1": 241, "symmetry": "B", "area_percent_of_strongest": "<1", "kinetic_energy_and_motion": "O 61%; bends C₆H₁₁O₇ groups"}, {"frequency_cm-1": 243, "symmetry": "B", "area_percent_of_strongest": "<1", "kinetic_energy_and_motion": "O 50%, Ca 34%; bends C₆H₁₁O₇ groups"}, {"frequency_cm-1": 249, "symmetry": "A", "area_percent_of_strongest": 3, "kinetic_energy_and_motion": "O 73%; bends C₆H₁₁O₇ groups"}, {"frequency_cm-1": 257, "symmetry": "A", "area_percent_of_strongest": 2, "kinetic_energy_and_motion": "O 77%; bends C₆H₁₁O₇ groups"}, {"frequency_cm-1": 261, "symmetry": "B", "area_percent_of_strongest": 1, "kinetic_energy_and_motion": "O 53%, Ca 31%; bends C₆H₁₁O₇ groups"}, {"frequency_cm-1": 278, "symmetry": "A", "area_percent_of_strongest": 5, "kinetic_energy_and_motion": "O 73%, C 17%; bends C₆H₁₁O₇ groups"}, {"frequency_cm-1": 284, "symmetry": "B", "area_percent_of_strongest": 2, "kinetic_energy_and_motion": "O 67%, C 20%; bends C₆H₁₁O₇ groups"}, {"frequency_cm-1": 297, "symmetry": "A", "area_percent_of_strongest": 2, "kinetic_energy_and_motion": "O 48%, Ca 32%, C 15%"}, {"frequency_cm-1": 299, "symmetry": "B", "area_percent_of_strongest": "<1", "kinetic_energy_and_motion": "O 55%, C 18%, Ca 18%; bends C₆H₁₁O₇ groups"}, {"frequency_cm-1": 303, "symmetry": "A", "area_percent_of_strongest": 1, "kinetic_energy_and_motion": "O 67%, C 21%; bends C₆H₁₁O₇ groups"}, {"frequency_cm-1": 312, "symmetry": "B", "area_percent_of_strongest": 2, "kinetic_energy_and_motion": "O 73%, C 18%; bends C₆H₁₁O₇ groups"}, {"frequency_cm-1": 329, "symmetry": "A", "area_percent_of_strongest": 4, "kinetic_energy_and_motion": "O 62%, H 21%, C 16%; bends C₆H₁₁O₇ groups"}, {"frequency_cm-1": 336, "symmetry": "B", "area_percent_of_strongest": "<1", "kinetic_energy_and_motion": "O 48%, H 21%, Ca 19%; bends C₆H₁₁O₇ groups"}, {"frequency_cm-1": 357, "symmetry": "A", "area_percent_of_strongest": 1, "kinetic_energy_and_motion": "O 67%, C 20%; bends C₆H₁₁O₇ groups"}, {"frequency_cm-1": 370, "symmetry": "B", "area_percent_of_strongest": "<1", "kinetic_energy_and_motion": "O 63%, C 26%; bends C₆H₁₁O₇ groups"}, {"frequency_cm-1": 378, "symmetry": "B", "area_percent_of_strongest": 3, "kinetic_energy_and_motion": "O 74%; bends C₆H₁₁O₇ groups"}, {"frequency_cm-1": 383, "symmetry": "A", "area_percent_of_strongest": 5, "kinetic_energy_and_motion": "O 80%; bends C₆H₁₁O₇ groups"}, {"frequency_cm-1": 407, "symmetry": "B", "area_percent_of_strongest": "<1", "kinetic_energy_and_motion": "O 62%, C 16%; bends C₆H₁₁O₇ groups"}, {"frequency_cm-1": 422, "symmetry": "A", "area_percent_of_strongest": 3, "kinetic_energy_and_motion": "O 58%, C 25%; bends C₆H₁₁O₇ groups"}, {"frequency_cm-1": 453, "symmetry": "A", "area_percent_of_strongest": 7, "kinetic_energy_and_motion": "O 72%, C 19%; bends C₆H₁₁O₇ groups"}, {"frequency_cm-1": 458, "symmetry": "B", "area_percent_of_strongest": 2, "kinetic_energy_and_motion": "O 67%, C 23%; bends C₆H₁₁O₇ groups"}, {"frequency_cm-1": 480, "symmetry": "A", "area_percent_of_strongest": 7, "kinetic_energy_and_motion": "C 41%, O 34%, H 25%; bends C₆H₁₁O₇ groups"}, {"frequency_cm-1": 481, "symmetry": "B", "area_percent_of_strongest": 1, "kinetic_energy_and_motion": "O 39%, C 37%, H 23%; bends C₆H₁₁O₇ groups"}, {"frequency_cm-1": 504, "symmetry": "B", "area_percent_of_strongest": 1, "kinetic_energy_and_motion": "O 51%, C 36%; bends C₆H₁₁O₇ groups"}, {"frequency_cm-1": 509, "symmetry": "A", "area_percent_of_strongest": 1, "kinetic_energy_and_motion": "O 53%, C 35%; bends C₆H₁₁O₇ groups"}, {"frequency_cm-1": 581, "symmetry": "B", "area_percent_of_strongest": 5, "kinetic_energy_and_motion": "O 67%, C 20%; bends C₆H₁₁O₇ groups"}, {"frequency_cm-1": 581, "symmetry": "A", "area_percent_of_strongest": 13, "kinetic_energy_and_motion": "O 68%, C 20%; bends C₆H₁₁O₇ groups"}, {"frequency_cm-1": 648, "symmetry": "B", "area_percent_of_strongest": "<1", "kinetic_energy_and_motion": "C 55%, O 26%, H 18%; bends C₆H₁₁O₇ groups"}, {"frequency_cm-1": 656, "symmetry": "A", "area_percent_of_strongest": 8, "kinetic_energy_and_motion": "C 55%, O 27%, H 18%; bends C₆H₁₁O₇ groups"}, {"frequency_cm-1": 691, "symmetry": "B", "area_percent_of_strongest": "<1", "kinetic_energy_and_motion": "H 89%; bends C₆H₁₁O₇ groups"}, {"frequency_cm-1": 699, "symmetry": "A", "area_percent_of_strongest": 1, "kinetic_energy_and_motion": "H 93%; bends C₆H₁₁O₇ groups"}, {"frequency_cm-1": 707, "symmetry": "B", "area_percent_of_strongest": 3, "kinetic_energy_and_motion": "H 43%, C 32%, O 25%; bends C₆H₁₁O₇ groups"}, {"frequency_cm-1": 712, "symmetry": "A", "area_percent_of_strongest": 1, "kinetic_energy_and_motion": "C 49%, O 29%, H 22%; bends C₆H₁₁O₇ groups"}, {"frequency_cm-1": 739, "symmetry": "B", "area_percent_of_strongest": "<1", "kinetic_energy_and_motion": "H 55%, C 33%; bends C₆H₁₁O₇ groups"}, {"frequency_cm-1": 743, "symmetry": "A", "area_percent_of_strongest": 2, "kinetic_energy_and_motion": "H 83%; bends C₆H₁₁O₇ groups"}, {"frequency_cm-1": 754, "symmetry": "B", "area_percent_of_strongest": 2, "kinetic_energy_and_motion": "H 68%, C 20%; bends C₆H₁₁O₇ groups"}, {"frequency_cm-1": 757, "symmetry": "A", "area_percent_of_strongest": 3, "kinetic_energy_and_motion": "H 58%, C 26%, O 16%; bends C₆H₁₁O₇ groups"}, {"frequency_cm-1": 766, "symmetry": "A", "area_percent_of_strongest": 6, "kinetic_energy_and_motion": "C 44%, O 35%, H 21%; bends C₆H₁₁O₇ groups"}, {"frequency_cm-1": 774, "symmetry": "B", "area_percent_of_strongest": 1, "kinetic_energy_and_motion": "C 42%, O 34%, H 24%; bends C₆H₁₁O₇ groups"}, {"frequency_cm-1": 798, "symmetry": "B", "area_percent_of_strongest": 1, "kinetic_energy_and_motion": "C 43%, H 31%, O 25%; bends C₆H₁₁O₇ groups"}, {"frequency_cm-1": 804, "symmetry": "A", "area_percent_of_strongest": 4, "kinetic_energy_and_motion": "H 50%, C 33%, O 17%; bends C₆H₁₁O₇ groups"}, {"frequency_cm-1": 812, "symmetry": "A", "area_percent_of_strongest": 2, "kinetic_energy_and_motion": "H 75%; bends C₆H₁₁O₇ groups"}, {"frequency_cm-1": 826, "symmetry": "B", "area_percent_of_strongest": 2, "kinetic_energy_and_motion": "H 93%; bends C₆H₁₁O₇ groups"}, {"frequency_cm-1": 872, "symmetry": "B", "area_percent_of_strongest": 1, "kinetic_energy_and_motion": "C 41%, H 39%, O 20%"}, {"frequency_cm-1": 876, "symmetry": "A", "area_percent_of_strongest": 12, "kinetic_energy_and_motion": "H 43%, C 38%, O 19%; bends C₆H₁₁O₇ groups"}, {"frequency_cm-1": 877, "symmetry": "B", "area_percent_of_strongest": "<1", "kinetic_energy_and_motion": "H 75%; bends C₆H₁₁O₇ groups"}, {"frequency_cm-1": 882, "symmetry": "A", "area_percent_of_strongest": 6, "kinetic_energy_and_motion": "H 70%, C 18%; bends C₆H₁₁O₇ groups"}, {"frequency_cm-1": 913, "symmetry": "B", "area_percent_of_strongest": "<1", "kinetic_energy_and_motion": "C 54%, H 28%, O 17%"}, {"frequency_cm-1": 916, "symmetry": "A", "area_percent_of_strongest": 5, "kinetic_energy_and_motion": "C 50%, H 33%, O 17%"}, {"frequency_cm-1": 944, "symmetry": "B", "area_percent_of_strongest": 2, "kinetic_energy_and_motion": "C 41%, H 39%, O 20%; bends C₆H₁₁O₇ groups"}, {"frequency_cm-1": 956, "symmetry": "A", "area_percent_of_strongest": 7, "kinetic_energy_and_motion": "H 41%, C 40%, O 19%; bends C₆H₁₁O₇ groups"}, {"frequency_cm-1": 963, "symmetry": "B", "area_percent_of_strongest": 2, "kinetic_energy_and_motion": "C 47%, O 40%; stretches C–C"}, {"frequency_cm-1": 964, "symmetry": "A", "area_percent_of_strongest": 8, "kinetic_energy_and_motion": "C 47%, O 39%; stretches C–C"}, {"frequency_cm-1": 1005, "symmetry": "A", "area_percent_of_strongest": 2, "kinetic_energy_and_motion": "C 56%, O 32%; stretches C–O"}, {"frequency_cm-1": 1021, "symmetry": "B", "area_percent_of_strongest": 1, "kinetic_energy_and_motion": "C 57%, O 30%; stretches C–O"}, {"frequency_cm-1": 1039, "symmetry": "B", "area_percent_of_strongest": 4, "kinetic_energy_and_motion": "C 63%, O 20%, H 17%"}, {"frequency_cm-1": 1040, "symmetry": "A", "area_percent_of_strongest": 4, "kinetic_energy_and_motion": "C 67%, H 17%, O 16%"}, {"frequency_cm-1": 1070, "symmetry": "B", "area_percent_of_strongest": 2, "kinetic_energy_and_motion": "C 63%, H 24%"}, {"frequency_cm-1": 1071, "symmetry": "A", "area_percent_of_strongest": 4, "kinetic_energy_and_motion": "C 63%, H 24%"}, {"frequency_cm-1": 1087, "symmetry": "B", "area_percent_of_strongest": "<1", "kinetic_energy_and_motion": "C 63%, O 24%; stretches C–O"}, {"frequency_cm-1": 1099, "symmetry": "A", "area_percent_of_strongest": 1, "kinetic_energy_and_motion": "C 61%, O 27%; stretches C–O"}, {"frequency_cm-1": 1113, "symmetry": "B", "area_percent_of_strongest": 1, "kinetic_energy_and_motion": "C 57%, O 29%; stretches C–O"}, {"frequency_cm-1": 1118, "symmetry": "A", "area_percent_of_strongest": 3, "kinetic_energy_and_motion": "C 58%, H 23%, O 19%"}, {"frequency_cm-1": 1123, "symmetry": "A", "area_percent_of_strongest": 2, "kinetic_energy_and_motion": "C 57%, H 30%"}, {"frequency_cm-1": 1124, "symmetry": "B", "area_percent_of_strongest": "<1", "kinetic_energy_and_motion": "C 63%, H 31%"}, {"frequency_cm-1": 1129, "symmetry": "B", "area_percent_of_strongest": "<1", "kinetic_energy_and_motion": "C 56%, H 30%"}, {"frequency_cm-1": 1133, "symmetry": "A", "area_percent_of_strongest": 8, "kinetic_energy_and_motion": "C 59%, H 25%, O 16%; stretches C–O"}, {"frequency_cm-1": 1222, "symmetry": "A", "area_percent_of_strongest": 4, "kinetic_energy_and_motion": "H 82%; bends C₆H₁₁O₇ groups"}, {"frequency_cm-1": 1223, "symmetry": "B", "area_percent_of_strongest": 2, "kinetic_energy_and_motion": "H 84%; bends C₆H₁₁O₇ groups"}, {"frequency_cm-1": 1235, "symmetry": "B", "area_percent_of_strongest": 4, "kinetic_energy_and_motion": "H 92%; bends C₆H₁₁O₇ groups"}, {"frequency_cm-1": 1238, "symmetry": "A", "area_percent_of_strongest": 3, "kinetic_energy_and_motion": "H 93%; bends C₆H₁₁O₇ groups"}, {"frequency_cm-1": 1260, "symmetry": "A", "area_percent_of_strongest": 4, "kinetic_energy_and_motion": "H 80%, C 18%; bends C₆H₁₁O₇ groups"}, {"frequency_cm-1": 1261, "symmetry": "B", "area_percent_of_strongest": 1, "kinetic_energy_and_motion": "H 85%; bends C₆H₁₁O₇ groups"}, {"frequency_cm-1": 1279, "symmetry": "A", "area_percent_of_strongest": 4, "kinetic_energy_and_motion": "H 76%, C 19%; bends C₆H₁₁O₇ groups"}, {"frequency_cm-1": 1282, "symmetry": "B", "area_percent_of_strongest": 1, "kinetic_energy_and_motion": "H 85%; bends C₆H₁₁O₇ groups"}, {"frequency_cm-1": 1285, "symmetry": "A", "area_percent_of_strongest": 3, "kinetic_energy_and_motion": "H 87%; bends C₆H₁₁O₇ groups"}, {"frequency_cm-1": 1293, "symmetry": "B", "area_percent_of_strongest": 6, "kinetic_energy_and_motion": "H 74%, C 23%; bends C₆H₁₁O₇ groups"}, {"frequency_cm-1": 1297, "symmetry": "B", "area_percent_of_strongest": "<1", "kinetic_energy_and_motion": "H 76%, C 22%; bends C₆H₁₁O₇ groups"}, {"frequency_cm-1": 1298, "symmetry": "A", "area_percent_of_strongest": 1, "kinetic_energy_and_motion": "H 76%, C 23%; bends C₆H₁₁O₇ groups"}, {"frequency_cm-1": 1340, "symmetry": "B", "area_percent_of_strongest": 1, "kinetic_energy_and_motion": "H 75%, C 19%; bends C₆H₁₁O₇ groups"}, {"frequency_cm-1": 1342, "symmetry": "A", "area_percent_of_strongest": 17, "kinetic_energy_and_motion": "H 76%, C 19%; bends C₆H₁₁O₇ groups"}, {"frequency_cm-1": 1356, "symmetry": "B", "area_percent_of_strongest": 1, "kinetic_energy_and_motion": "H 75%, C 23%; bends C₆H₁₁O₇ groups"}, {"frequency_cm-1": 1359, "symmetry": "A", "area_percent_of_strongest": 1, "kinetic_energy_and_motion": "H 76%, C 23%; bends C₆H₁₁O₇ groups"}, {"frequency_cm-1": 1375, "symmetry": "B", "area_percent_of_strongest": 2, "kinetic_energy_and_motion": "H 80%, C 18%; bends C₆H₁₁O₇ groups"}, {"frequency_cm-1": 1377, "symmetry": "A", "area_percent_of_strongest": 1, "kinetic_energy_and_motion": "H 79%, C 20%; bends C₆H₁₁O₇ groups"}, {"frequency_cm-1": 1385, "symmetry": "B", "area_percent_of_strongest": 1, "kinetic_energy_and_motion": "H 74%, C 23%; bends C₆H₁₁O₇ groups"}, {"frequency_cm-1": 1391, "symmetry": "A", "area_percent_of_strongest": 4, "kinetic_energy_and_motion": "H 75%, C 19%; bends C₆H₁₁O₇ groups"}, {"frequency_cm-1": 1395, "symmetry": "A", "area_percent_of_strongest": 2, "kinetic_energy_and_motion": "H 71%, C 24%; bends C₆H₁₁O₇ groups"}, {"frequency_cm-1": 1399, "symmetry": "B", "area_percent_of_strongest": 2, "kinetic_energy_and_motion": "H 67%, C 23%; bends C₆H₁₁O₇ groups"}, {"frequency_cm-1": 1410, "symmetry": "B", "area_percent_of_strongest": 2, "kinetic_energy_and_motion": "H 74%, C 21%; bends C₆H₁₁O₇ groups"}, {"frequency_cm-1": 1412, "symmetry": "A", "area_percent_of_strongest": 9, "kinetic_energy_and_motion": "H 58%, C 29%; bends C₆H₁₁O₇ groups"}, {"frequency_cm-1": 1416, "symmetry": "A", "area_percent_of_strongest": 5, "kinetic_energy_and_motion": "H 39%, C 38%, O 22%"}, {"frequency_cm-1": 1422, "symmetry": "B", "area_percent_of_strongest": 3, "kinetic_energy_and_motion": "C 44%, H 30%, O 26%; stretches C–O symmetrically"}, {"frequency_cm-1": 1450, "symmetry": "B", "area_percent_of_strongest": "<1", "kinetic_energy_and_motion": "H 83%; bends C₆H₁₁O₇ groups"}, {"frequency_cm-1": 1451, "symmetry": "A", "area_percent_of_strongest": 2, "kinetic_energy_and_motion": "H 84%; bends C₆H₁₁O₇ groups"}, {"frequency_cm-1": 1457, "symmetry": "B", "area_percent_of_strongest": 2, "kinetic_energy_and_motion": "H 62%, C 30%; bends C₆H₁₁O₇ groups"}, {"frequency_cm-1": 1462, "symmetry": "A", "area_percent_of_strongest": 4, "kinetic_energy_and_motion": "H 64%, C 27%; bends C₆H₁₁O₇ groups"}, {"frequency_cm-1": 1469, "symmetry": "B", "area_percent_of_strongest": 1, "kinetic_energy_and_motion": "H 94%; bends C₆H₁₁O₇ groups"}, {"frequency_cm-1": 1475, "symmetry": "B", "area_percent_of_strongest": 2, "kinetic_energy_and_motion": "H 77%, C 15%; bends C₆H₁₁O₇ groups"}, {"frequency_cm-1": 1475, "symmetry": "A", "area_percent_of_strongest": 8, "kinetic_energy_and_motion": "H 92%; bends C₆H₁₁O₇ groups"}, {"frequency_cm-1": 1479, "symmetry": "A", "area_percent_of_strongest": 4, "kinetic_energy_and_motion": "H 79%; bends C₆H₁₁O₇ groups"}, {"frequency_cm-1": 1620, "symmetry": "B", "area_percent_of_strongest": 1, "kinetic_energy_and_motion": "C 68%, O 25%; stretches C–O antisymmetrically"}, {"frequency_cm-1": 1627, "symmetry": "A", "area_percent_of_strongest": 2, "kinetic_energy_and_motion": "C 68%, O 25%; stretches C–O antisymmetrically"}, {"frequency_cm-1": 2989, "symmetry": "A", "area_percent_of_strongest": 55, "kinetic_energy_and_motion": "H 93%; stretches C–H"}, {"frequency_cm-1": 2989, "symmetry": "B", "area_percent_of_strongest": 22, "kinetic_energy_and_motion": "H 93%; stretches C–H"}, {"frequency_cm-1": 2993, "symmetry": "B", "area_percent_of_strongest": 8, "kinetic_energy_and_motion": "H 93%; stretches O–H"}, {"frequency_cm-1": 2994, "symmetry": "A", "area_percent_of_strongest": 54, "kinetic_energy_and_motion": "H 93%; stretches O–H"}, {"frequency_cm-1": 3013, "symmetry": "B", "area_percent_of_strongest": 3, "kinetic_energy_and_motion": "H 92%; stretches C–H"}, {"frequency_cm-1": 3014, "symmetry": "A", "area_percent_of_strongest": 10, "kinetic_energy_and_motion": "H 92%; stretches C–H"}, {"frequency_cm-1": 3022, "symmetry": "A", "area_percent_of_strongest": 27, "kinetic_energy_and_motion": "H 93%; stretches C–H"}, {"frequency_cm-1": 3023, "symmetry": "B", "area_percent_of_strongest": 7, "kinetic_energy_and_motion": "H 93%; stretches C–H"}, {"frequency_cm-1": 3058, "symmetry": "B", "area_percent_of_strongest": 3, "kinetic_energy_and_motion": "H 95%; stretches C–H symmetrically"}, {"frequency_cm-1": 3060, "symmetry": "A", "area_percent_of_strongest": 100, "kinetic_energy_and_motion": "H 95%; stretches C–H symmetrically"}, {"frequency_cm-1": 3067, "symmetry": "B", "area_percent_of_strongest": 2, "kinetic_energy_and_motion": "H 92%; stretches C–H"}, {"frequency_cm-1": 3068, "symmetry": "A", "area_percent_of_strongest": 19, "kinetic_energy_and_motion": "H 92%; stretches C–H"}, {"frequency_cm-1": 3114, "symmetry": "B", "area_percent_of_strongest": 4, "kinetic_energy_and_motion": "H 90%; stretches C–H antisymmetrically"}, {"frequency_cm-1": 3117, "symmetry": "A", "area_percent_of_strongest": 37, "kinetic_energy_and_motion": "H 90%; stretches C–H antisymmetrically"}, {"frequency_cm-1": 3328, "symmetry": "A", "area_percent_of_strongest": 12, "kinetic_energy_and_motion": "H 94%; stretches O–H"}, {"frequency_cm-1": 3332, "symmetry": "B", "area_percent_of_strongest": 12, "kinetic_energy_and_motion": "H 94%; stretches O–H"}, {"frequency_cm-1": 3353, "symmetry": "B", "area_percent_of_strongest": 25, "kinetic_energy_and_motion": "H 94%; stretches O–H"}, {"frequency_cm-1": 3353, "symmetry": "A", "area_percent_of_strongest": 55, "kinetic_energy_and_motion": "H 94%; stretches O–H"}, {"frequency_cm-1": 3391, "symmetry": "B", "area_percent_of_strongest": 16, "kinetic_energy_and_motion": "H 94%; stretches O–H"}, {"frequency_cm-1": 3394, "symmetry": "A", "area_percent_of_strongest": 24, "kinetic_energy_and_motion": "H 94%; stretches O–H"}, {"frequency_cm-1": 3474, "symmetry": "A", "area_percent_of_strongest": 28, "kinetic_energy_and_motion": "H 94%; stretches O–H"}, {"frequency_cm-1": 3482, "symmetry": "B", "area_percent_of_strongest": 2, "kinetic_energy_and_motion": "H 94%; stretches O–H"}], "optical_modes_by_where_symmetry_allows_them": {"Raman and infrared": "72A + 72B"}, "mean_electronic_permittivity": 2.51}, "structure": {"cell": {"a": 15.56, "b": 5.747, "c": 8.988, "beta": 100.54}, "sites": [["Ca", "2a", 0, 0.0054, 0], ["H", "4c", 0.0144, 0.8849, 0.3705], ["H", "4c", 0.0817, 0.5431, 0.0877], ["H", "4c", 0.12, 0.743, 0.8236], ["H", "4c", 0.1151, 0.5696, 0.3626], ["H", "4c", 0.1289, 0.1958, 0.2562], ["H", "4c", 0.1209, 0.9739, 0.4608], ["H", "4c", 0.1163, 0.0625, 0.6648], ["H", "4c", 0.1882, 0.4134, 0.6168], ["H", "4c", 0.2116, 0.9058, 0.1873], ["H", "4c", 0.2242, 0.5286, 0.0865], ["H", "4c", 0.2491, 0.3587, 0.389], ["C", "4c", 0.0801, 0.9279, 0.3529], ["C", "4c", 0.118, 0.7177, 0.2863], ["C", "4c", 0.1201, 0.3129, 0.8392], ["C", "4c", 0.1472, 0.0753, 0.7844], ["C", "4c", 0.2122, 0.7623, 0.2681], ["C", "4c", 0.2467, 0.051, 0.7941], ["O", "4c", 0.064, 0.6771, 0.1435], ["O", "4c", 0.0716, 0.1215, 0.252], ["O", "4c", 0.0956, 0.3185, 0.9651], ["O", "4c", 0.1156, 0.9, 0.8698], ["O", "4c", 0.1248, 0.4842, 0.7541], ["O", "4c", 0.2354, 0.3399, 0.2788], ["O", "4c", 0.2382, 0.3301, 0.5885]], "relaxed_in": "r²SCAN+rVV10", "starting_structure": "a measured one from the Crystallography Open Database"}, "ground_state": {"method": "r²SCAN+rVV10", "program": "dft", "energy_above_hull_meV_per_atom": 182, "magnetic_order": "none"}, "notes_on_the_results": {"notes": ["In the vibration at 3060 cm⁻¹, with the largest move of an atom taken as 0.1 Å, the first-order changes of length include 0.00 to +0.11 Å for C–H (1.09 to 1.10 Å long).", "For the three strongest lines, the sites with at least 15% of the kinetic energy are: H1 (51%) and H6 (43%) in the A line at 3060 cm⁻¹; H4 (79%) in the A line at 2989 cm⁻¹; H8 (65%) and H2 (23%) in the A line at 3353 cm⁻¹. An element's sites are numbered in the structure's order.", "Polar modes are given at their transverse frequencies, with only the Raman area that is scattered within about 15 cm⁻¹ of those. Their longitudinal and oblique waves scatter at other frequencies, up to 3496 cm⁻¹, and are left out of the lines, the total and the shares.", "The remaining notes are on the crystal's structure and ground state.", "Its volume ends 6% smaller than in the measured structure from which it began. The calculation leaves out thermal and zero-point expansion."]}, "run_times": {"this_property": ["r²SCAN+rVV10 finite-difference Γ-point phonons with their ground state (49 atoms, 30 k-points): 20 min on 16 vCPUs (Intel Xeon).", "r²SCAN DFPT permittivity and Born charges with their ground state (49 atoms, 30 k-points, further k-points of its own for the field's response): 50 s on 16 vCPUs (Intel Xeon).", "r²SCAN DFPT Raman tensors and χ⁽²⁾ with their ground state (49 atoms, 18 k-points, further k-points of its own for the field's response): 80 s on 16 vCPUs (Intel Xeon).", "Together these used 5.8 vCPU-hours."]}}